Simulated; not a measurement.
{"formula": "Cu2NiF6", "space_group": "C2/c", "property": "altermagnetism and spin splitting", "method": {"name": "r²SCAN+U (U = 3 eV on Cu and 2.4 eV on Ni)", "program": "dft", "known_error": "Its classing of a given order agreed with a second analysis for all 137 antiferromagnets in our tests, so it is as sure as the calculated order and structure."}, "notes": ["These values belong to the calculated collinear order, which may well not be the real one, and another order would have others.", "In the calculated order, spins are opposed in all of the Ni–Ni pairs at 3.06 Å and in all of the Cu–Cu pairs at 3.07 Å. The real crystal's pattern can be another.", "The remaining notes are on the crystal's structure and ground state.", "In our tests on five chlorides and bromides, the gap in r²SCAN with a U was up to 1.5 eV too narrow. We have tested no fluoride, whose gap may be several eV too narrow.", "r²SCAN+U can choose the wrong magnetic order, or give one to a crystal that really has none.", "Where Cu is beyond divalent, the gap and the moments can be false: r²SCAN with a U gave both to LaCuO₃, whose films are paramagnetic metals (Wang et al., arXiv:2504.07369, 2025)."], "values": {"is_altermagnet": false, "largest_spin_moment_within_a_sphere_μB": 1.74, "best_other_order_less_best_altermagnet_meV_per_magnetic_atom": -9.5}, "structure": {"cell": {"a": 8.7, "b": 10.117, "c": 4.937, "beta": 109.18}, "sites": [["Cu", "8f", 0.1394, 0.1002, 0.1083], ["Ni", "4e", 0, 0.4106, 0.25], ["F", "8f", 0.099, 0.0879, 0.5707], ["F", "8f", 0.1371, 0.4391, 0.6635], ["F", "8f", 0.137, 0.281, 0.143]], "relaxed_in": "r²SCAN+U (U = 3 eV on Cu and 2.4 eV on Ni)", "starting_structure": "a calculated one from the Alexandria database"}, "ground_state": {"method": "r²SCAN+U", "program": "dft", "energy_above_hull_meV_per_atom": 88, "magnetic_order": "antiferromagnetic"}, "notes_on_the_results": {"notes": ["It isn't an altermagnet, since an inversion takes one spin's atoms to the other's, which makes the two spins' bands the same at every k-point. Of the orders that were searched, the best altermagnet lies 9.5 meV per Cu or Ni atom higher. That compares the best order of each sort on the structure and k-points of the search's rougher runs, and so leaves out what each gains by relaxing."]}}